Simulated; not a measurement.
{"formula": "KMnFeCl6", "space_group": "P312", "property": "effective masses", "method": {"name": "r²SCAN+U+rVV10 without spin–orbit coupling or phonons, as the bare bands' conductivity masses, averaged over each edge's carriers at 300 K", "program": "The DFT code and BoltzTraP2 26.3.1"}, "notes": ["A carrier's mass is the harmonic mean over directions.", "The distance to the next band is the least at one k-point, among the states within 0.1 eV of the edge.", "A density-of-states mass is that of one band with both spins which would hold as many carriers.", "The moments are held in their order, which a real crystal may have lost at 300 K. Another order, even of nearly the same energy, can halve or double a heavy mass.", "These masses can depend strongly on the U, and with the same U two codes differed by a quarter in one of our tests. Real carriers in such a crystal may hop as small polarons, which are left out.", "Coordinates of k are in the reciprocal axes of the conventional cell.", "The remaining notes are on the crystal's structure and ground state.", "In our tests on five chlorides and bromides, the gap in r²SCAN with a U was up to 1.5 eV too narrow.", "r²SCAN+U+rVV10 can choose the wrong magnetic order, or give one to a crystal that really has none."], "caution": "Some of these results are doubtful; see the notes after them.", "structure": {"cell": {"a": 6.418, "c": 6.673}, "sites": [["K", "1a", 0, 0, 0], ["Mn", "1d", "1/3", "2/3", 0.5], ["Fe", "1f", "2/3", "1/3", 0.5], ["Cl", "6l", 0.3787, 0.0149, 0.7089]], "relaxed_in": "r²SCAN+U+rVV10 (U = 1.7 eV on Mn and 2.5 eV on Fe)", "starting_structure": "a calculated one from the Alexandria database"}, "values": {"electron_mass_mₑ": 27, "electron_masses_by_direction_mₑ": {"in the ab plane": 23, "along c": 45}, "electron_density_of_states_mass_mₑ": 13, "effective_density_of_conduction_states_at_300_K_per_cm3": 1.1e+21, "conduction_bottom_at": "Γ", "distance_to_the_next_conduction_band_of_its_spin_eV": 0.01, "distance_to_the_conduction_bottom_of_the_other_spin_eV": 3.01, "hole_mass_mₑ": 9.0, "hole_masses_by_direction_mₑ": {"in the ab plane": 7.3, "along c": 17}, "hole_density_of_states_mass_mₑ": 7.4, "effective_density_of_valence_states_at_300_K_per_cm3": 5e+20, "valence_top_at": "near k = (0, 0, 0.33)", "distance_to_the_next_valence_band_of_its_spin_eV": 0.0, "distance_to_the_valence_top_of_the_other_spin_eV": 0.92}, "ground_state": {"method": "r²SCAN+U+rVV10", "program": "dft", "energy_above_hull_meV_per_atom": 15, "magnetic_order": "ferrimagnetic"}, "notes_on_the_results": {"notes": ["The remaining notes are on the crystal's structure and ground state.", "The crystal's relaxation began in space group P1 with 9 atoms in the primitive cell, and ended within 0.03 Å of the higher symmetry of space group P312."], "on_the_method": {"known_error": "We have no test on magnets or on bands as narrow as its electrons' and holes', whose masses depend strongly on the functional and the U, and whose real carriers often hop as small polarons."}}, "run_times": {"this_property": ["r²SCAN+U+rVV10 single point with band energies, 6 runs (9 atoms, 192 k-points, spin-polarised): from 21 s (bands at 1 k-point) to 66 s (bands at 320 k-points) on 16 vCPUs, summing to 3.9 min.", "BoltzTraP2, band interpolation and Boltzmann transport (9 atoms, 7 bands, 412 irreducible k-points): 12 s on 4 vCPUs (AMD EPYC).", "Together these used 64 vCPU-minutes."]}}